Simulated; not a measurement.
{"formula": "Ni31Si12", "space_group": "P321", "property": "relaxed structure and ground state", "method": {"name": "BLYP", "program": "dft", "in_general": "The crystal is relaxed with density functional theory in a plane-wave PAW code, using BLYP, a GGA functional, with spin. DFT starts from a learned potential's guess (PET-MAD or PET-OMat) where that lies near the starting structure, and from the starting structure too where the guess goes far. A few collinear magnetic orders are tried wherever a moment survives, and the relaxation keeps the starting symmetry unless such an order lowers it. All this is at 0 K, for perfectly ordered crystals, without zero-point energy, spin–orbit coupling, a Hubbard U or long-range dispersion forces."}, "structure": {"cell": {"a": 6.77, "c": 12.564}, "sites": [["Ni", "1a", 0, 0, 0], ["Ni", "2c", 0, 0, 0.4043], ["Ni", "2d", "1/3", "2/3", 0.0688], ["Ni", "2d", "1/3", "2/3", 0.5757], ["Ni", "6g", 0.0357, 0.3557, 0.1947], ["Ni", "6g", 0.0379, 0.7023, 0.6986], ["Ni", "6g", 0.0716, 0.6921, 0.9053], ["Ni", "6g", 0.0888, 0.4203, 0.4062], ["Si", "2c", 0, 0, 0.2128], ["Si", "2d", "1/3", "2/3", 0.2724], ["Si", "2d", "1/3", "2/3", 0.7733], ["Si", "3e", 0.3524, 0, 0], ["Si", "3f", 0.6796, 0, 0.5]], "relaxed_in": "BLYP", "starting_structure": "a measured one from the Crystallography Open Database", "before_relaxation": {"space_group": "P321", "cell": {"a": 6.671, "c": 12.288}, "sites": [["Ni", "1a", 0, 0, 0], ["Ni", "2c", 0, 0, 0.4049], ["Ni", "2d", "1/3", "2/3", 0.0667], ["Ni", "2d", "1/3", "2/3", 0.5717], ["Ni", "6g", 0.034, 0.358, 0.1935], ["Ni", "6g", 0.038, 0.702, 0.6983], ["Ni", "6g", 0.064, 0.691, 0.9046], ["Ni", "6g", 0.079, 0.413, 0.4036], ["Si", "2c", 0, 0, 0.213], ["Si", "2d", "1/3", "2/3", 0.274], ["Si", "2d", "1/3", "2/3", 0.775], ["Si", "3e", 0.349, 0, 0], ["Si", "3f", 0.682, 0, 0.5]]}}, "values": {"volume_Å3_per_atom": 11.6, "density_g_per_cm3": 7.18, "formation_energy_eV_per_atom": -0.323, "band_gap_eV": 0.0, "magnetic_order": "none"}, "measured": ["Measured at an unlisted temperature: a = 6.671 Å and c = 12.288 Å (Frank and Schubert, Acta Crystallographica B 27, 916, 1971; COD 2106046). The relaxed volume is 5.3% larger. In the measured cell, the relaxed fractional coordinates put every atom within 0.07 Å of its measured place."], "notes_on_the_results": {"notes": ["Relaxed Ni₃₁Si₁₂: space group P321, 43 atoms in the primitive cell, 11.60 Å³ per atom, 7.18 g/cm³", "Neighbours: Ni1 has 5 Si (3 at 2.39 and 2 at 2.67 Å) and 6 Ni at 2.65 Å. Ni2 has 7 Ni (1 at 2.40, 3 at 2.51 and 3 at 2.60 Å) and 4 Si (1 at 2.41 and 3 at 2.48 Å). Ni3 has 4 Si (3 at 2.36 and 1 at 2.56 Å) and 9 Ni (3 at 2.60, 3 at 2.62 and 3 at 2.77 Å). Ni4 has 4 Si (1 at 2.48 and 3 at 2.49 Å) and 9 Ni (3 at 2.62, 3 at 2.63 and 3 at 2.70 Å). Ni5 has 4 Si (1 at 2.28, 1 at 2.31 and 2 at 2.46 Å) and 8 Ni at 2.49 to 2.80 Å [anticuboctahedron]. Ni6 has 4 Si at 2.33 to 2.53 Å and 9 Ni at 2.51 to 2.92 Å. Ni7 has 4 Si at 2.33 to 2.79 Å and 8 Ni at 2.49 to 2.80 Å. Ni8 has 3 Si (1 at 2.32, 1 at 2.36 and 1 at 2.43 Å) and 10 Ni at 2.57 to 2.92 Å. Si1 has 11 Ni at 2.31 to 2.79 Å. Si2 and Si3 have 10 Ni at 2.28 to 2.56 Å. Si4 has 9 Ni at 2.33 to 2.46 Å. Si5 has 10 Ni at 2.32 to 2.51 Å. The shortest Si–Si distance is 3.58 Å.", "Formation energy: −0.323 eV per atom, from ferromagnetic fcc Ni (space group Fm-3m) and Si (space group Fd-3m).", "Magnetism: no moments. No lower state came from starting with parallel spins.", "Band gap (BLYP): none, so it is a metal. The density of states at the Fermi level, averaged over about 0.1 eV, is 0.63 per eV per atom."]}, "run_times": {"this_calculation": ["The learned potential PET-OMat, first guess at the structure, which DFT may not use (43 atoms): 7 s on 4 vCPUs (AMD EPYC).", "BLYP single point, 2 runs (43 atoms): 47 s (81 k-points, light settings) and 93 s (36 k-points, spin-polarised) on 4 vCPUs (Intel Xeon).", "BLYP single point, 3 runs (43 atoms): from 34 s (81 k-points, spin-polarised, light settings) to 52 s (243 k-points) on 16 vCPUs, summing to 2.1 min.", "BLYP relaxation (43 atoms, 108 k-points, 6 steps): 80 s on 16 vCPUs (Intel Xeon).", "BLYP single point with band energies (43 atoms, 144 k-points, bands at 69 k-points): 5.0 min on 16 vCPUs (Intel Xeon).", "Together these used 2.4 vCPU-hours."]}}